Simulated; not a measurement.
{"formula": "Sr4N2S", "space_group": "Cmcm", "property": "relaxed structure and formation energy", "method": {"name": "r²SCAN", "program": "dft", "known_error": "On compounds other than oxides and halides in our tests, it missed measured formation enthalpies by 0.06 eV per atom and volumes by 1.6% on average. Its competing phases and elements may have used any of our builds. Put on one zero, their energies agreed within 0.13 meV per atom in nine of ten, but about one magnetic run in fifty ended in another state."}, "notes": ["A learned potential took the relaxation's first steps, and DFT finished it. No distortion of lower symmetry was looked for, except any that an order of spins or orbitals brings, so the crystal may be unstable against one.", "The hull is built from a list of measured and predicted phases of these elements, in the same method. Most of those were relaxed by a learned potential and then loosely by DFT, which in a few left the potential's cell as it was.", "A label such as Sr1 counts that element's sites, in the structure's order.", "Our list of phases has no other structure of this formula, so none was compared."], "structure": {"cell": {"a": 3.93, "b": 12.969, "c": 12.75}, "sites": [["Sr", "4a", 0, 0, 0], ["Sr", "4c", 0, 0.4435, 0.25], ["Sr", "8f", 0, 0.2666, 0.6059], ["N", "8f", 0, 0.3625, 0.0683], ["S", "4c", 0, 0.1082, 0.25]], "relaxed_in": "r²SCAN", "before_relaxation": {"source": "a calculated one from the Alexandria database", "space_group": "Cmcm", "cell": {"a": 3.94, "b": 13.055, "c": 12.862}, "sites": [["Sr", "4a", 0, 0, 0], ["Sr", "4c", 0, 0.444, 0.25], ["Sr", "8f", 0, 0.2669, 0.606], ["N", "8f", 0, 0.3627, 0.068], ["S", "4c", 0, 0.1082, 0.25]]}}, "values": {"formation_energy_eV_per_atom": -1.163, "energy_above_hull_meV_per_atom": 28, "cohesive_energy_eV_per_atom": 3.98, "band_gap_eV": 0.86, "gap_is_direct": false, "least_direct_gap_eV": 1.11, "density_g_per_cm3": 4.2, "volume_Å3_per_atom": 23.21, "magnetic_order": "none", "dimensions_of_bonding": 3, "is_polar": false, "nearest_neighbours_Å": {"Sr–N": 2.54, "Sr–S": 2.9}, "neighbours": {"Sr1": "4 N at 2.79 Å and 2 S at 3.48 Å [SrN₄S₂ octahedron]", "Sr2": "2 N at 2.54 Å (131° apart) and 2 S at 2.90 Å [SrN₂S₂, with angles of 85, 108 and 131°]", "Sr3": "3 N (1 at 2.54 and 2 at 2.63 Å) and 2 S at 3.14 Å [SrN₃S₂ square pyramid]", "N": "6 Sr (2 at 2.54, 2 at 2.63 and 2 at 2.79 Å)", "S": "8 Sr (2 at 2.90, 4 at 3.14 and 2 at 3.48 Å)"}, "shortest_distances_of_other_pairs_Å": {"Sr–Sr": 3.37}, "lowest_mixture_of_other_formulas": [{"formula": "Sr2N", "space_group": "R-3m", "share_of_atoms": 0.429, "formation_energy_eV_per_atom": -0.683, "structure_is_from": "the Materials Project"}, {"formula": "SrN", "space_group": "C2/m", "share_of_atoms": 0.286, "formation_energy_eV_per_atom": -0.679, "structure_is_from": "the Materials Project"}, {"formula": "SrS", "space_group": "Fm-3m", "share_of_atoms": 0.286, "formation_energy_eV_per_atom": -2.464, "structure_is_from": "the Materials Project"}], "energy_above_that_mixture_meV_per_atom": 28}, "notes_on_the_results": {"notes": ["Through its 4 N and 2 S, Sr1 shares edges with 12 Sr, and corners with 10 Sr (Sr–N/S–Sr 132 to 172°). Through its 2 N and 2 S, Sr2 shares edges with 6 Sr, and corners with 12 Sr (Sr–N/S–Sr 85 to 175°). Through its 3 N and 2 S, Sr3 shares edges with 9 Sr, and corners with 11 Sr (Sr–N/S–Sr 96 to 175°).", "The formation energy is relative to fcc Sr (ferromagnetic in r²SCAN, unlike the real metal; the moments lower that metal by about 8 meV per Sr atom), N₂ molecules and orthorhombic S₈.", "No moments survive from a start with parallel spins.", "The band gap is indirect, from the zone-boundary point k = (0, 1, 0) to Γ. The least direct gap lies at Γ. Here k is in the reciprocal axes of the conventional cell.", "At its size, the gap in r²SCAN is typically 20 to 40% too narrow, by our tests, and can be under half the real one."]}, "run_times": {"relaxation_and_ground_state": ["The learned potential PET-MAD, first guess at the structure, which DFT may not use (14 atoms): 15 s on 4 vCPUs (AMD EPYC).", "r²SCAN single point, 2 runs (14 atoms): 17 s (40 k-points, spin-polarised) and 19 s (180 k-points) on 4 vCPUs (AMD EPYC).", "r²SCAN relaxation (14 atoms, 80 k-points, 5 steps): 14 s on 16 vCPUs (AMD EPYC).", "r²SCAN single point with band energies (14 atoms, 80 k-points, bands at 84 k-points): 11 s on 16 vCPUs (AMD EPYC).", "r²SCAN single point with band energies (14 atoms, 80 k-points, bands at 8 k-points): 17 s on 4 vCPUs (AMD EPYC).", "Together these used 11 vCPU-minutes."]}}